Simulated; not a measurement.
{"formula": "C20H10ClFN2O", "space_group": "P-1", "property": "electric field gradients and quadrupole couplings", "method": {"name": "r²SCAN+rVV10", "program": "dft", "known_error": "In our tests on 74 crystals, 83 quadrupole couplings of various elements lay typically 10% from the measured ones, and within 25% four times in five, though small ones can be far off."}, "notes": ["The gradients are for atoms at rest. Vzz is the tensor's principal value of largest size. A coupling is the size of eQVzz/h, for the isotope's tabulated quadrupole moment Q (Stone, IAEA, INDC(NDS)-0833, 2021). A site's number counts its element's sites in the structure's order.", "Our tests had no ²H, and no ¹⁴N in a molecule. Where water or a CH₃, NH₃ or NH₄ group turns, a measured coupling is an average, and can be far smaller."], "caution": "Some of these results are doubtful; see the notes after them.", "structure": {"cell": {"a": 8.022, "b": 8.392, "c": 11.944, "alpha": 93.71, "beta": 101.1, "gamma": 113.2}, "sites": [["C", "2i", 0.0118, 0.3554, 0.1772], ["C", "2i", 0.0481, 0.3048, 0.077], ["C", "2i", 0.1002, 0.5282, 0.2377], ["C", "2i", 0.1684, 0.2518, 0.8354], ["C", "2i", 0.1803, 0.4333, 0.0308], ["C", "2i", 0.1946, 0.1273, 0.4464], ["C", "2i", 0.2088, 0.2391, 0.5421], ["C", "2i", 0.2282, 0.4048, 0.9271], ["C", "2i", 0.2311, 0.6536, 0.1957], ["C", "2i", 0.24, -0.0143, 0.4627], ["C", "2i", 0.2662, 0.2102, 0.654], ["C", "2i", 0.277, 0.613, 0.0916], ["C", "2i", 0.2987, 0.9557, 0.5735], ["C", "2i", 0.3113, 0.0673, 0.6687], ["C", "2i", 0.3573, 0.5453, 0.8927], ["C", "2i", 0.3916, 0.2056, 0.1958], ["C", "2i", 0.3884, 0.4966, 0.7863], ["C", "2i", 0.4215, 0.1564, 0.0921], ["C", "2i", 0.4474, 0.7153, 0.9563], ["C", "2i", 0.4847, 0.3795, 0.2595], ["H", "2i", 0.0222, 0.8301, 0.9658], ["H", "2i", 0.0601, 0.5573, 0.3154], ["H", "2i", 0.1405, 0.147, 0.3606], ["H", "2i", 0.2255, 0.8969, 0.3877], ["H", "2i", 0.3019, 0.7883, 0.2389], ["H", "2i", 0.2889, 0.1073, 0.2307], ["H", "2i", 0.3332, 0.8445, 0.5863], ["H", "2i", 0.3563, 0.0466, 0.7559], ["H", "2i", 0.35, 0.0222, 0.0482], ["H", "2i", 0.453, 0.409, 0.3405], ["O", "2i", 0.0535, 0.1018, 0.8268], ["N", "2i", 0.2726, 0.3178, 0.752], ["N", "2i", 0.406, 0.7466, 0.0566], ["Cl", "2i", 0.1456, 0.4119, 0.5205], ["F", "2i", 0.1162, 0.7627, 0.7781]], "relaxed_in": "r²SCAN+rVV10", "starting_structure": "a measured one from the Crystallography Open Database"}, "values": {"sites": {"C1": {"Vzz_1e21_V_per_m2": -4.4, "asymmetry": 0.7}, "C2": {"Vzz_1e21_V_per_m2": 2.07, "asymmetry": 0.22}, "C3": {"Vzz_1e21_V_per_m2": 2.67, "asymmetry": 0.4}, "C4": {"Vzz_1e21_V_per_m2": 2.7, "asymmetry": 1.0}, "C5": {"Vzz_1e21_V_per_m2": 2.62, "asymmetry": 0.15}, "C6": {"Vzz_1e21_V_per_m2": 2.54, "asymmetry": 0.32}, "C7": {"Vzz_1e21_V_per_m2": -3.35, "asymmetry": 0.87}, "C8": {"Vzz_1e21_V_per_m2": 2.49, "asymmetry": 0.67}, "C9": {"Vzz_1e21_V_per_m2": 2.95, "asymmetry": 0.25}, "C10": {"Vzz_1e21_V_per_m2": 2.88, "asymmetry": 0.17}, "C11": {"Vzz_1e21_V_per_m2": -2.35, "asymmetry": 0.57}, "C12": {"Vzz_1e21_V_per_m2": 2.42, "asymmetry": 0.7}, "C13": {"Vzz_1e21_V_per_m2": 2.9, "asymmetry": 0.06}, "C14": {"Vzz_1e21_V_per_m2": 3.06, "asymmetry": 0.29}, "C15": {"Vzz_1e21_V_per_m2": 2.52, "asymmetry": 0.21}, "C16": {"Vzz_1e21_V_per_m2": 3.11, "asymmetry": 0.32}, "C17": {"Vzz_1e21_V_per_m2": -2.97, "asymmetry": 0.08}, "C18": {"Vzz_1e21_V_per_m2": 2.5, "asymmetry": 0.32}, "C19": {"Vzz_1e21_V_per_m2": 2.72, "asymmetry": 0.66}, "C20": {"Vzz_1e21_V_per_m2": 2.16, "asymmetry": 0.13}, "H1": {"Vzz_1e21_V_per_m2": 2.86, "asymmetry": 0.06, "isotope": "2H", "quadrupole_coupling_size_MHz": 0.197, "highest_NQR_line_MHz": 0.151}, "H2": {"Vzz_1e21_V_per_m2": 2.85, "asymmetry": 0.06, "isotope": "2H", "quadrupole_coupling_size_MHz": 0.197, "highest_NQR_line_MHz": 0.151}, "H3": {"Vzz_1e21_V_per_m2": 2.85, "asymmetry": 0.07, "isotope": "2H", "quadrupole_coupling_size_MHz": 0.197, "highest_NQR_line_MHz": 0.151}, "H4": {"Vzz_1e21_V_per_m2": 2.93, "asymmetry": 0.06, "isotope": "2H", "quadrupole_coupling_size_MHz": 0.202, "highest_NQR_line_MHz": 0.155}, "H5": {"Vzz_1e21_V_per_m2": 2.9, "asymmetry": 0.06, "isotope": "2H", "quadrupole_coupling_size_MHz": 0.2, "highest_NQR_line_MHz": 0.153}, "H6": {"Vzz_1e21_V_per_m2": 2.86, "asymmetry": 0.07, "isotope": "2H", "quadrupole_coupling_size_MHz": 0.198, "highest_NQR_line_MHz": 0.152}, "H7": {"Vzz_1e21_V_per_m2": 2.87, "asymmetry": 0.06, "isotope": "2H", "quadrupole_coupling_size_MHz": 0.199, "highest_NQR_line_MHz": 0.152}, "H8": {"Vzz_1e21_V_per_m2": 2.77, "asymmetry": 0.07, "isotope": "2H", "quadrupole_coupling_size_MHz": 0.192, "highest_NQR_line_MHz": 0.147}, "H9": {"Vzz_1e21_V_per_m2": 2.89, "asymmetry": 0.08, "isotope": "2H", "quadrupole_coupling_size_MHz": 0.2, "highest_NQR_line_MHz": 0.153}, "H10": {"Vzz_1e21_V_per_m2": 2.89, "asymmetry": 0.07, "isotope": "2H", "quadrupole_coupling_size_MHz": 0.2, "highest_NQR_line_MHz": 0.154}, "O": {"Vzz_1e21_V_per_m2": -15.0, "asymmetry": 0.06, "isotope": "17O", "quadrupole_coupling_size_MHz": 9.26, "highest_NQR_line_MHz": 2.78}, "N1": {"Vzz_1e21_V_per_m2": -8.81, "asymmetry": 0.08, "isotope": "14N", "quadrupole_coupling_size_MHz": 4.36, "highest_NQR_line_MHz": 3.36}, "N2": {"Vzz_1e21_V_per_m2": -9.67, "asymmetry": 0.26, "isotope": "14N", "quadrupole_coupling_size_MHz": 4.78, "highest_NQR_line_MHz": 3.89}, "Cl": {"Vzz_1e21_V_per_m2": 35.1, "asymmetry": 0.15, "Vzz_axis": "towards a neighbouring C", "isotope": "35Cl", "quadrupole_coupling_size_MHz": 69.3, "highest_NQR_line_MHz": 34.8}, "F": {"Vzz_1e21_V_per_m2": 27.3, "asymmetry": 0.22}}}, "ground_state": {"method": "r²SCAN+rVV10", "program": "dft", "energy_above_hull_meV_per_atom": 304, "magnetic_order": "none"}, "notes_on_the_results": {"notes": ["By Löwdin's projections, Cl's p orbital along the axis of Vzz holds 1.28 electrons, and the two across it 1.94 each on average. These counts move charge from anions to cations, so they compare only between sites with like neighbours, and to about 0.03 electron. In our tests such counts followed large changes of a gradient, but not always those of about 10%.", "Where the asymmetry is near 1, Vzz's sign and axis say little.", "The remaining notes are on the crystal's structure and ground state.", "Its volume ends 6% smaller than in the measured structure from which it began. The calculation leaves out thermal and zero-point expansion.", "In our tests on crystals of molecules, so narrow a gap in r²SCAN+rVV10 was typically 25 to 40% narrower than HSE06's, which may itself be too narrow."]}, "run_times": {"this_property": ["r²SCAN+rVV10 single point with electric field gradients (70 atoms, 60 k-points): 37 s on 16 vCPUs (Intel Xeon).", "r²SCAN+rVV10 single point (70 atoms, 60 k-points): 77 s on 16 vCPUs (Intel Xeon).", "Together these used 30 vCPU-minutes."]}}